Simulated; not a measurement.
{"formula": "K2Ni(NO3)4", "space_group": "Cc", "property": "magnetic ground state among collinear orders", "method": {"name": "r²SCAN+U (U = 2.4 eV on Ni)", "program": "dft", "known_error": "On oxides and halides with a U in our tests, it told rightly whether a magnet has a net moment or is an antiferromagnet in 158 of 184, missed measured ordered moments by 0.3 μB on average, and gave an order to 10 of 11 that really have none. Its competing phases and elements may have used one too. Put on one zero, their energies agreed within 0.13 meV per atom in nine of ten, but about one magnetic run in fifty ended in another state."}, "notes": ["The moments are spins alone, and a site's is that within a sphere whose radius is about 0.4 of its atom's shortest bond.", "A label such as O7 counts that element's sites, in the structure's order.", "In our tests on oxides of divalent Mn or Ni, the gap in r²SCAN with a U was mostly too narrow, by up to 1.8 eV."], "caution": "Some of these results are doubtful; see the notes after them.", "structure": {"cell": {"a": 16.843, "b": 7.002, "c": 9.069, "beta": 98.23}, "sites": [["K", "4a", 0, 0.1256, 0], ["K", "4a", 0.1999, 0.3406, 0.4375], ["Ni", "4a", 0.3219, 0.1528, 0.8272], ["N", "4a", 0.0017, 0.4264, 0.3635], ["N", "4a", 0.1469, 0.1637, 0.7524], ["N", "4a", 0.2766, 0.1703, 0.1261], ["N", "4a", 0.3793, 0.4476, 0.7341], ["O", "4a", 0.0136, 0.2681, 0.3094], ["O", "4a", 0.058, 0.4609, 0.902], ["O", "4a", 0.0952, 0.1681, 0.6408], ["O", "4a", 0.1391, 0.0705, 0.8649], ["O", "4a", 0.2113, 0.2623, 0.748], ["O", "4a", 0.2474, 0.3268, 0.0925], ["O", "4a", 0.2782, 0.1095, 0.2586], ["O", "4a", 0.3056, 0.0639, 0.0354], ["O", "4a", 0.3583, 0.3097, 0.6466], ["O", "4a", 0.3616, 0.4303, 0.8656], ["O", "4a", 0.4161, 0.4143, 0.198], ["O", "4a", 0.4315, 0.0204, 0.8826]], "relaxed_in": "r²SCAN+U (U = 2.4 eV on Ni)", "starting_structure": "a calculated one from the Materials Project"}, "values": {"magnetic_order": "ferromagnetic", "kind_of_order_is_decided_in_this_method": false, "net_moment_μB_per_formula_unit": 2.0, "magnetisation_T": 0.088, "site_moments_μB": {"Ni": 1.7, "O7": 0.03, "O9": 0.03, "O10": 0.03}, "list_of_orders": [{"order": "spins opposed in all of the Ni–Ni pairs at 5.01 Å and none at 9.08 Å", "energy_meV_per_magnetic_atom": -0.1}, {"order": "spins opposed in all of the Ni–Ni pairs at 5.01 Å and all at 9.08 Å", "energy_meV_per_magnetic_atom": -0.1}, {"order": "spins opposed in all of the Ni–Ni pairs at 5.01 Å and half at 9.08 Å", "energy_meV_per_magnetic_atom": 0.0}, {"order": "spins opposed in half of the Ni–Ni pairs at 5.01 Å and half at 9.08 Å", "energy_meV_per_magnetic_atom": 0.0}, {"order": "parallel spins", "energy_meV_per_magnetic_atom": 0}]}, "ground_state": {"method": "r²SCAN+U", "program": "dft", "energy_above_hull_meV_per_atom": 0}, "notes_on_the_results": {"notes": ["By their coarse meshes of k-points, the list's energies can be several meV off.", "The lowest orders that were compared lie within 1 meV per magnetic atom of each other, so in this method the crystal would order only below about 10 K, if at all, unless other pairs of spins couple more strongly.", "The magnetic order is undecided, since the lowest states are too close to rank with confidence. One of them has opposed spins and no net moment, and the values are for another.", "No state is clearly lower than this one, of those found from ten collinear starts. The list's distances and energies, per Ni, are from rougher runs with fewer k-points, on the structure relaxed from parallel spins. With the two compared states relaxed and with the full k-points, the lowest of them lies 0.1 meV per Ni below this state, which is too little to count. The list leaves out further states, from 0.0 up."]}}